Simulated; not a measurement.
{"formula": "CuCrHfSe4", "space_group": "Imma", "property": "altermagnetism and spin splitting", "method": {"name": "r²SCAN", "program": "dft", "known_error": "Its classing of a given order agreed with a second analysis for all 137 antiferromagnets in our tests, so it is as sure as the calculated order and structure."}, "notes": ["In the calculated order, spins are parallel out to 3.79 Å, and opposed in all of the Cr–Cr pairs at 6.52 Å and in 4/5 at 7.54 Å. The real crystal's pattern can be another.", "The values leave out spin–orbit coupling.", "The remaining notes are on the crystal's structure and ground state.", "The ground state's band edges weren't searched for again with spin–orbit coupling, so its gap with that may be too wide. The ground state's two gaps alone don't show whether spin–orbit coupling has inverted the bands.", "r²SCAN can choose the wrong magnetic order, or give one to a crystal that really has none."], "caution": "The crystal's structure or ground state is in some doubt; see the notes after the results.", "structure": {"cell": {"a": 7.539, "b": 7.582, "c": 10.635}, "sites": [["Cu", "4e", 0, 0.25, 0.6201], ["Cr", "4a", 0, 0, 0], ["Hf", "4c", 0.25, 0.25, 0.25], ["Se", "8h", 0, 0.0024, 0.2427], ["Se", "8i", 0.2314, 0.25, 0.0003]], "relaxed_in": "r²SCAN", "starting_structure": "a calculated one from the Materials Project"}, "values": {"is_altermagnet": false, "largest_spin_moment_within_a_sphere_μB": 2.95, "best_other_order_less_best_altermagnet_meV_per_magnetic_atom": -35}, "ground_state": {"method": "r²SCAN", "program": "dft", "energy_above_hull_meV_per_atom": 5, "magnetic_order": "antiferromagnetic"}, "notes_on_the_results": {"notes": ["It isn't an altermagnet, since a translation takes one spin's atoms to the other's, which makes the two spins' bands the same at every k-point. Of the orders that were searched, the best altermagnet lies 35 meV per Cr higher. That compares the best order of each sort on the structure and k-points of the search's rougher runs, and so leaves out what each gains by relaxing.", "The remaining notes are on the crystal's structure and ground state.", "Calculated moments can open a gap as narrow as this crystal's in one that is really a metal, as r²SCAN's do in TaSe₂, though a real gap may also be wider."]}}